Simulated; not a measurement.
{"formula": "Na2AuGa3", "space_group": "Cm", "property": "band gap", "method": {"name": "HSE06, without phonons or spin–orbit coupling", "program": "dft", "known_error": "In our tests HSE06 closed several narrow gaps, of up to 0.3 eV, and an optical one of 0.75 eV. A zero can also be false where the real crystal has a lower symmetry."}, "structure": {"cell": {"a": 10.356, "b": 4.443, "c": 7.321, "beta": 133.57}, "sites": [["Na", "2a", 0, 0, 0], ["Na", "2a", 0.1338, 0, 0.64], ["Au", "2a", 0.4082, 0, 0.6001], ["Ga", "2a", 0.4024, 0, 0.228], ["Ga", "2a", 0.7272, 0, 0.0497], ["Ga", "2a", 0.7284, 0, 0.413]], "relaxed_in": "r²SCAN", "starting_structure": "a calculated one from the Alexandria database"}, "values": {"band_gap_eV": 0.0, "band_gap_with_spin_orbit_eV": null}, "ground_state": {"method": "r²SCAN", "program": "dft", "energy_above_hull_meV_per_atom": 1, "band_gap_eV": 0.0, "band_gap_with_spin_orbit_eV": 0.0, "magnetic_order": "none"}, "notes_on_the_results": {"notes": ["HSE06 with spin–orbit coupling wasn't run, since so plain a metal would have no gap with it either."]}, "run_times": {"this_property": ["HSE06 single point with band energies (6 atoms, 144 k-points, bands at 5 k-points): 19 s on 16 vCPUs (Intel Xeon)."]}}